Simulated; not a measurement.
{"formula": "TiNiSn", "space_group": "F-43m", "property": "orbital make-up of the electronic states", "method": {"name": "r²SCAN, with Löwdin's projections of the states", "program": "our DFT code", "known_error": "In our tests on 61 crystals, our DFT code and VASP agreed within 0.05 eV on a centre and 1 point on a share nine times in ten, but another choice of orbitals often changes a share by 10 to 60% of itself, and typically moves a centre by 0.1 eV, or by 0.3 for an early metal's d and 0.7 for a metal's p."}, "notes": ["Our DFT code projects the states on free atoms' orbitals, made orthogonal by Löwdin's method, and our own script averages over energy, so counts and shares are approximate.", "A shell's centre is the mean energy of the middle 80% of its filled states, over all its element's atoms, and its marks are the means around their 10% and 90% points. Its count includes its share of the bonds, so a formally empty shell has one too.", "Energies are from the valence-band top, and states are counted down to −12 eV, or −17 for Ti 3d, Sn 5s and Sn 5p. A shell may have gaps between its marks, so its centre is a mean and needn't be a level. Weight in a distant band can pull a mark far out, and the centre too.", "The shares of the highest filled and the lowest empty state are means over any states that are degenerate with them. Those within 0.3 eV can differ, since a flatter band nearby can outweigh that state.", "The rest of the states lies in shells that aren't named, such as most elements' outer s, or in no orbital, as between the atoms. Most metals' empty p shells aren't projected on, so their neighbours' counts and shares take in part of that weight.", "These states are calculated without spin–orbit coupling, which would split Sn 5p.", "The remaining notes are on the crystal's structure and ground state.", "In an intermetallic compound, boride, carbide or silicide of a transition metal, the gap in r²SCAN can be too wide as well as too narrow."], "caution": "The crystal's structure or ground state is in some doubt; see the notes after the results.", "values": {"filled_shells": {"Ti 3d": {"electrons_per_atom": 2.9, "centre_eV": -1.56, "lower_mark_eV": -4.3, "upper_mark_eV": -0.3}, "Ni 3d": {"electrons_per_atom": 8.8, "centre_eV": -2.2, "lower_mark_eV": -3.2, "upper_mark_eV": -1.2}, "Sn 5s": {"electrons_per_atom": 1.4, "centre_eV": -7.73, "lower_mark_eV": -9.0, "upper_mark_eV": -4.2}, "Sn 5p": {"electrons_per_atom": 3.2, "centre_eV": -2.66, "lower_mark_eV": -4.7, "upper_mark_eV": -0.7}}, "shares_within_0.3_eV_of_the_valence_band_top_percent": {"Ti 3d": 77, "Sn 5p": 11, "Ni 3d": 5, "the rest": 7}, "shares_within_0.3_eV_of_the_conduction_band_bottom_percent": {"Ti 3d": 54, "Ni 3d": 30, "Sn 5p": 13, "the rest": 2}, "shares_of_the_highest_filled_state_percent": {"Ti 3d": 88, "Sn 5p": 3, "Ni 3d": 1, "the rest": 8}, "shares_of_the_lowest_empty_state_percent": {"Ti 3d": 49, "Ni 3d": 36, "Sn 5p": 13, "the rest": 2}}, "structure": {"cell": {"a": 5.905}, "sites": [["Ti", "4a", 0, 0, 0], ["Ni", "4c", 0.25, 0.25, 0.25], ["Sn", "4b", 0.5, 0.5, 0.5]], "relaxed_in": "r²SCAN", "starting_structure": "a calculated one from the Materials Project"}, "ground_state": {"method": "r²SCAN", "program": "our DFT code", "energy_above_hull_meV_per_atom": 0, "magnetic_order": "none"}, "notes_on_the_results": {"notes": ["The remaining notes are on the crystal's structure and ground state.", "Learned potentials relaxed some other structures of this formula and put them higher, and DFT didn't calculate them, so one may still be lower."]}, "run_times": {"this_property": ["Our DFT code, r²SCAN single point with density of states (3 atoms, 9×9×9 k-mesh, 16×16×16 k-mesh for the density of states): 17 s on 4 vCPUs (Intel Xeon)."]}}